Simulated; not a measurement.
{"formula": "Zn2In2Sn", "space_group": "P4/mbm", "property": "relaxed structure and formation energy", "method": {"name": "r²SCAN", "program": "dft", "known_error": "On alloys and other crystals with few anions or none in our tests, it missed measured formation enthalpies by 0.05 eV per atom and volumes by 1.5% on average. Its competing phases and elements may have used any of our builds. Put on one zero, their energies agreed within 0.13 meV per atom in nine of ten, but about one magnetic run in fifty ended in another state."}, "notes": ["A learned potential took the relaxation's first steps, and DFT finished it. No distortion of lower symmetry was looked for, except any that an order of spins or orbitals brings, so the crystal may be unstable against one.", "The values with spin–orbit coupling rest on a further run, with no atom moved. All the others leave it out.", "The hull is built from a list of measured and predicted phases of these elements, in the same method. Most of those were relaxed by a learned potential and then loosely by DFT, which in a few left the potential's cell as it was.", "The states at the Fermi level are averaged over about 0.1 eV.", "The formation energy is relative to hcp Zn, tetragonal In and grey Sn.", "Our list of phases has no other structure of this formula, so none was compared.", "r²SCAN puts grey tin, the reference for Sn, about 0.1 eV per atom too far below white tin, the metal (against the real difference in Mehl et al., arXiv:2010.07168). So a metal's formation energy can be about 0.1 eV too high for each Sn atom, as our fit to measured intermetallics also finds, with a wide scatter. That changes its energy above the hull only where elemental Sn is a competing phase."], "values": {"formation_energy_eV_per_atom": 0.118, "energy_above_hull_meV_per_atom": 125, "cohesive_energy_eV_per_atom": 2.08, "band_gap_eV": 0.0, "states_at_fermi_level_per_eV_per_atom": 0.42, "unenhanced_sommerfeld_coefficient_mJ_per_K2_per_mol_of_atoms": 0.99, "density_g_per_cm3": 7.2, "volume_Å3_per_atom": 22.1, "magnetic_order": "none", "formation_energy_with_spin_orbit_eV_per_atom": 0.12, "band_gap_with_spin_orbit_eV": 0.0, "states_at_fermi_level_with_spin_orbit_per_eV_per_atom": 0.42, "dimensions_of_bonding": 3, "is_polar": false, "nearest_neighbours_Å": {"Zn–Zn": 2.52, "Zn–Sn": 2.89, "Zn–In": 2.94}, "neighbours": {"Zn": "1 Zn at 2.52 Å, 2 Sn at 2.89 Å and 6 In (2 at 2.94 and 4 at 3.04 Å)", "In": "6 Zn (2 at 2.94 and 4 at 3.04 Å) and 4 Sn at 3.40 Å", "Sn": "4 Zn at 2.89 Å and 8 In at 3.40 Å [distorted cuboctahedron]"}, "shortest_distances_of_other_pairs_Å": {"In–In": 3.63}, "lowest_mixture_of_other_formulas": [{"formula": "ZnIn2", "space_group": "Fm-3m", "share_of_atoms": 0.6, "formation_energy_eV_per_atom": -0.011, "structure_is_from": "Alexandria"}, {"formula": "Sn", "share_of_atoms": 0.2}, {"formula": "Zn", "share_of_atoms": 0.2}], "energy_above_that_mixture_meV_per_atom": 125}, "structure": {"cell": {"a": 7.274, "c": 4.176}, "sites": [["Zn", "4g", 0.1225, 0.6225, 0], ["In", "4h", 0.3235, 0.8235, 0.5], ["Sn", "2a", 0, 0, 0]], "relaxed_in": "r²SCAN", "before_relaxation": {"source": "a calculated one from the Alexandria database", "space_group": "P4/mbm", "cell": {"a": 7.393, "c": 4.197}, "sites": [["Zn", "4g", 0.1229, 0.6229, 0], ["In", "4h", 0.3227, 0.8227, 0.5], ["Sn", "2a", 0, 0, 0]]}}, "notes_on_the_results": {"notes": ["No lower state came from starting with parallel spins."]}, "run_times": {"relaxation_and_ground_state": ["The learned potential PET-MAD, first guess at the structure, which DFT may not use (10 atoms): 13 s on 4 vCPUs (AMD EPYC).", "r²SCAN single point, 5 runs (10 atoms): from 8 s (144 k-points, light settings) to 16 s (384 k-points) on 4 vCPUs (AMD EPYC), summing to 59 s.", "r²SCAN relaxation, 2 runs (10 atoms): 8 s (180 k-points, 5 steps) and 16 s (384 k-points, 8 steps) on 16 vCPUs (AMD EPYC).", "r²SCAN single point with band energies (10 atoms, 192 k-points, bands at 128 k-points): 12 s on 16 vCPUs (AMD EPYC).", "r²SCAN single point with density of states (10 atoms, 108 k-points, 864-point k-mesh for the density of states): 21 s on 4 vCPUs (AMD EPYC).", "r²SCAN+SOC single point with density of states (10 atoms, 108 k-points, 864-point k-mesh for the density of states): 25 s on 16 vCPUs (AMD EPYC).", "Together these used 22 vCPU-minutes."]}}